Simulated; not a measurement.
{"formula": "Pt2NiAl", "space_group": "I4/mmm", "property": "optical response and colour of a metal", "method": {"name": "r²SCAN", "program": "dft", "known_error": "In our tests on 21 metals, its reflectance near 633 nm missed the measured one by 4 percentage points in the median, but by 19 to 28 in copper, TiN and AuAl₂, and in an earlier test by 38 in VN."}, "notes": ["The spectrum is that of independent particles, without local fields or spin–orbit coupling. The free electrons' damping isn't calculated, but taken as 0.1 eV. The transitions between bands are smeared by 0.1 eV, and their lifetimes, which would smooth peaks and dips, are left out.", "A reflectance is a flat surface's at normal incidence, and the colour is that of its mirror reflection in daylight. They and ε are means over polarisations. The film is free-standing and has that mean ε, and the sunlight is AM1.5G. The sphere is far smaller than the wavelength, and a value for a range is a mean over photon energy.", "These are the figures of the magnetic order that is given, and can change much with that order. The plasma energy and colour can be far off if the moments are false. Its magnetic order, with its orbitals, has less symmetry than the structure, and so adds to any difference between polarisations. Domains, or warmth, would average that part out.", "The lowest plasmon is taken as the first energy at which ε₁ rises through zero with an ε₂ under 2, or under 5 if that zero is sharp. The strongest peak of energy loss can lie far higher. Over 8 eV ε₁ often grazes zero, so the plasmon can be many eV wide, and another zero could have counted. Its energy hasn't been tested against measurement.", "The remaining notes are on the crystal's structure and ground state.", "r²SCAN can give a metal moments that are too large, or that the real one lacks, and can choose the wrong order."], "caution": "The crystal's structure or ground state is in some doubt; see the notes after the results.", "values": {"unscreened_plasma_energy_of_free_electrons_eV": 5.59, "polarisation_of_plasmon_and_onset": "along c", "lowest_plasmon_eV": 18.48, "interband_onset_eV": null, "reflectance_percent": {"450 nm": 58, "550 nm": 58, "633 nm": 57, "650 nm": 57}, "permittivity_at_633_nm": {"ε1": -0.86, "ε2": 25}, "interband_ε2": {"0.5 eV": 39, "0.75 eV": 27, "1 eV": 24, "1.25 eV": 26, "1.5 eV": 25, "2 eV": 24, "3 eV": 13, "5 eV": 5.4}, "plasmonic_quality_−ε1/ε2_at_633_nm": 0.04, "colour_CIELAB": {"L*": 81, "a*": -1, "b*": 0, "C*": 1}, "sunlight_absorbed_by_an_opaque_piece_percent": 39, "daylight_through_a_10_nm_film_percent": 19, "width_of_hyperbolic_range_eV": null, "absorption_of_a_small_sphere_in_water_um2_per_um3": {"400 to 700 nm": 14, "700 to 1350 nm": 5.1}, "mean_interband_ε2_from_800_to_2500_nm": 27}, "structure": {"cell": {"a": 3.937, "c": 7.042}, "sites": [["Pt", "4d", 0, 0.5, 0.25], ["Ni", "2a", 0, 0, 0], ["Al", "2b", 0, 0, 0.5]], "relaxed_in": "r²SCAN", "starting_structure": "a calculated one from the Alexandria database"}, "ground_state": {"method": "r²SCAN", "program": "dft", "energy_above_hull_meV_per_atom": 24, "magnetic_order": "ferromagnetic", "kind_of_order_is_decided_in_this_method": false}, "notes_on_the_results": {"notes": ["The free electrons' plasma energy is 5.59 eV (5.0 across c and 6.6 along c). The plasmon is given for light polarised along c, where the crystal conducts best. That polarisation's ε₁ first rises through zero at 2.05 eV, but with an ε₂ of 18 that is too damped to count as a plasmon. The lowest zero that is sharp, or has little loss, is the plasmon at 18.48 eV.", "For light polarised along c, the ε₂ of the transitions between bands is already over 1 at 0.3 eV, the lowest energy that is looked at, so no onset is given. A clear window, in which it stays under 1 just above the plasmon, is looked for only where the plasmon lies under 5 eV.", "At 633 nm, by axis, ε is −0.63 + 28i across c and −1.3 + 17i along c. Depending on the polarisation, the reflectance runs from 53 to 61%, a contrast of 8 points.", "Between 0.5 and 5 eV, a small sphere of it in water absorbs with its most prominent peak at 4.80 eV, where its cross-section for each volume is 74 μm² per μm³ and ε is −1.1 + 4.7i for the polarisation that absorbs most. The sphere's plasmon needs ε₁ near −3.5 and a small ε₂.", "From 1.01 eV to 2.00 eV, ε₁ is negative for one polarisation and positive for another, and that is the widest of several such stretches. But to count as hyperbolic it has to be larger in size than ε₂ in both, and no such range is 0.05 eV wide. Within that stretch it comes nearest at 1.56 eV, where ε is 4.7 + 28i across c and −7.7 + 20i along c.", "The order of its spins splits polarisations that the structure makes alike, so its contrast between polarisations and any hyperbolic range may owe something to that order, and aren't given as values.", "The remaining notes are on the crystal's structure and ground state.", "The crystal lies 24 meV per atom above another structure of this formula, one from Alexandria in space group P4/mmm.", "The magnetic order is undecided, since an order that lay near or below parallel spins in rougher runs has no final run on this structure.", "A distortion to a lower symmetry strains the crystal by up to 0.4% and shifts atoms by up to 0.02 Å, which is averaged out in the structure that is given."]}, "run_times": {"this_property": ["r²SCAN single point with independent-particle optics (4 atoms, 3,888 k-points, 972-point k-mesh for the optics, 63 bands, k·p interpolation between the k-points, spin-polarised): 62 s on 16 vCPUs (Intel Xeon)."]}}